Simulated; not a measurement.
{"material": "A free film of antipolar orthorhombic (Pbca) Hf0.5Zr0.5O2 with (100) faces, 12 layers of cations thick, at its crystal's own lattice, bare", "series": ["A free film of Hf0.5Zr0.5O2 with faces that come from the fluorite cube's {100}, 12 layers of cations thick, at its crystal's own lattice, bare. What changes is the phase and its face.", "A free film of antipolar orthorhombic (Pbca) Hf0.5Zr0.5O2 with (100) faces, at its crystal's own lattice, bare. What changes is the thickness.", "A free film of a compound in the phase antipolar orthorhombic (Pbca) with (100) faces, 12 layers of cations thick, at its crystal's own lattice, bare. What changes is the compound."], "method": "Plane-wave PAW DFT in VASP 6.6.1, with static nuclei and a 600 eV cutoff, on a neutral periodic film of Zr12Hf12O48 with 14 Å of vacuum and a dipole correction. It was cut from the crystal's r²SCAN+rVV10 structure (indexed on a cell of 10.023, 5.238 and 5.063 Å at 90.0°, 90.0° and 90.0°), with a face of 5.063 × 5.238 Å at 90.0°. Hf and Zr fill alternate planes, which cross the film. Energies are on a 2×2 k-mesh that is shifted off Γ. Levels are on a 2×2 one with Γ, which can miss a band's edge, and so are HSE06's energies, as differences from r²SCAN+rVV10's. One-shot HSE06 is HSE06's energy and levels on r²SCAN+rVV10's orbitals, without self-consistency. There is no vibrational energy, substrate or electrode. The learned potential PET-MAD, with an electrostatic term of ours, relaxed 162 arrangements of a face on 1 cut between the layers of cations, with the inside held, and then 30 whole films. It also relaxed 21 starts made from the forms that like films take at another thickness or strain, in a smaller cell or in a like compound, or from its own with Hf and Zr exchanged. With steps from PET-MAD, r²SCAN+rVV10 relaxed 2 structures, and this is the lowest that keeps the phase. The others ended +0.13 eV from it. No larger cell was searched, and no other phase unless this film or a like one fell into it. Every atom was free, with no symmetry. The other functionals' values are single points on that structure and on its crystal's. By our own marks, a film keeps its phase if at most a twentieth of its middle layers' bonds break, as few are new, and as vectors they lie within 0.35 Å of the crystal's on average. A bond that moves by over 1.2 Å counts as broken.", "known_errors": ["r²SCAN+rVV10's bare surface energies, as means over Wulff shapes, against 17 measured on oxides, nearly all by calorimetry on powders: 28% off on average (our mark is 25%), and 7 are too large in size; the changes between them are 79% off (mark 50%), and 37 of 49 go the right way. This missed our marks. The measurements disagree too: monoclinic ZrO2 has 3.45 J/m² by its heat of solution (Radha et al., 2009), and 1.93 by that of adsorbing water (Drazin and Castro, 2015).", "r²SCAN+rVV10's shifts of the outer atoms, against 18 from diffraction on TiO2, Al2O3, MgO and ZnO: 64% off on average (our mark is 40%), and 12 are too large in size; 16 of 18 have the right sign. This missed our marks.", "The crystals' ionisation energies in HSE06, one-shot or self-consistent, against 9 from photoemission on oxides and GaN: 7% off on average (our mark is 10%), and 3 are too large in size; the changes between them are 71% off (mark 50%), and 24 of 27 go the right way. This missed our marks.", "A search with twice the effort, from another seed, found a lower form, by over 0.02 J/m², in 0 of 40 bare films that keep their phase. The largest gain was 0.00 J/m², or 0% of their mean surface energy.", "The records give the forms so found, but a film with no such start may have missed as much.", "In PBEsol, Quantum ESPRESSO's energies for each area differ from VASP's by 1.1% on average, in 82 of our bare films.", "On average over the 306 of our bare Hf0.5Zr0.5O2 films that had both, one-shot HSE06 differs from self-consistent HSE06 by 0.2% in the energy for each area, +0.05 eV (+0.6%) in the ionisation energy and +0.13 eV (+2.4%) in the gap."], "thickness_at_the_crystal's_density_nm": 3.01, "r²SCAN+rVV10_phase": "Of the 68 bonds that its middle has as cut, it has broken 0, and it has made 0 new. As vectors they lie 0.00 Å from the crystal's. The coordination there is 6.9. So it keeps its phase.", "energies": {"about": "The film's energy over that of its crystal, for the area of its two faces, so it's their mean.", "surface_energy_J_per_m2": {"r²SCAN+rVV10": 2.234, "r²SCAN": 1.985, "PBEsol": 1.827, "LDA": 2.044, "one-shot HSE06": 1.846, "spread_as_percent_of_the_main_value": 18}, "the_compound's_usual_phase": "monoclinic (P2₁/c)", "the_film's_energy_over_that_phase's_crystal_meV_per_cation": {"r²SCAN+rVV10": 329.7, "r²SCAN": 314.7, "PBEsol": 292.9, "LDA": 308.9, "one-shot HSE06": 309.4}, "its_own_crystal's_part_of_that_meV_per_cation": {"r²SCAN+rVV10": 21.6, "r²SCAN": 40.9, "PBEsol": 40.9, "LDA": 26.8, "one-shot HSE06": 54.8}}, "r²SCAN+rVV10_stress": {"about": "The film's stress beyond its crystal's, as the mean of its two faces. It's positive where a face would shrink, and x is along the cell's first axis.", "surface_stress_N_per_m": {"xx": -2.47, "yy": 0.58, "xy": -0.1}}, "levels_eV": {"the_top's_vacuum_over_the_bottom's": {"r²SCAN+rVV10": 0.0, "r²SCAN": 0.0, "PBEsol": 0.0, "LDA": 0.0}, "about_the_edges": "Against the vacuum beside each face. The film's own edges are its last filled and first empty levels, wherever in the film they lie. The crystal's edges are those of the bulk, placed by the mean potential at the middle layers' cations, so they leave out surface states and confinement.", "the_film's_own_edges": {"r²SCAN+rVV10": {"top": {"ionisation_energy": 7.41, "electron_affinity": 3.3}, "bottom": {"ionisation_energy": 7.4, "electron_affinity": 3.29}, "gap": 4.11}, "one-shot HSE06": {"top": {"ionisation_energy": 8.15, "electron_affinity": 2.83}, "bottom": {"ionisation_energy": 8.15, "electron_affinity": 2.82}, "gap": 5.32}}, "the_crystal's_edges": {"r²SCAN+rVV10": {"top": {"ionisation_energy": 7.79, "electron_affinity": 3.31}, "bottom": {"ionisation_energy": 7.79, "electron_affinity": 3.31}, "gap": 4.48}, "one-shot HSE06": {"top": {"ionisation_energy": 8.55, "electron_affinity": 2.84}, "bottom": {"ionisation_energy": 8.55, "electron_affinity": 2.84}, "gap": 5.71}}}, "r²SCAN+rVV10_structure": {"about": "Coordinations are Hoppe's effective ones, with their weighted bond lengths. An anion's charge is Bader's, with its hydrogens'. A face's anions are those down to 1.2 Å under its outer layer of cations.", "space_group_within_0.05_A": "Pc", "its_cut_leaves_two_like_faces": true, "the_crystal": {"coordination": 6.9, "bond_A": 2.141, "bader_charge_e": 2.67, "anions": ["8 O on 3 cations at 2.11 Å, -1.33 e", "8 O on 4 cations at 2.18 Å, -1.34 e"]}, "layers_of_cations_from_the_top": {"coordination": [5.4, 6.8, 6.9, 6.9, 6.9, 6.9, 6.9, 6.9, 6.9, 6.9, 6.8, 5.4], "bond_A": [2.08, 2.137, 2.144, 2.141, 2.141, 2.141, 2.141, 2.141, 2.141, 2.144, 2.137, 2.08], "bader_charge_e": [2.58, 2.66, 2.67, 2.67, 2.67, 2.67, 2.67, 2.67, 2.67, 2.67, 2.66, 2.58]}, "spacings_between_them_A": [2.261, 2.702, 2.309, 2.698, 2.31, 2.697, 2.31, 2.698, 2.309, 2.702, 2.261], "their_changes_from_the_crystal's_percent": [-2.2, 0.1, -0.2, 0.0, -0.1, -0.1, -0.1, 0.0, -0.2, 0.1, -2.2], "each_face's_anions_and_any_foreign_ones_inside": {"top": ["2 O on 2 cations at 1.98 Å, -1.23 e", "2 O on 4 cations at 2.22 Å, -1.37 e"], "bottom": ["2 O on 2 cations at 1.98 Å, -1.23 e", "2 O on 4 cations at 2.22 Å, -1.37 e"]}, "cell_A": [[5.063, 0.0, 0.0], [0.0, 5.238, 0.0], [0.0, 0.0, 43.2]], "fractional_positions": {"O": "0.4068 0.1615 0.8384; 0.9084 0.3541 0.8382; 0.4922 0.7305 0.7965; 0.9957 0.7706 0.7964; 0.0067 0.2469 0.7824; 0.5043 0.2531 0.7823; 0.6245 0.8783 0.7415; 0.1282 0.6288 0.7410; 0.1321 0.1261 0.7225; 0.6296 0.3811 0.7219; 0.4955 0.7613 0.6792; 0.9990 0.7369 0.6792; 0.4995 0.2382 0.6685; 0.0032 0.2602 0.6684; 0.8703 0.8795 0.6257; 0.3679 0.6280 0.6250; 0.3678 0.1279 0.6068; 0.8701 0.3795 0.6061; 0.0032 0.7602 0.5633; 0.4997 0.7372 0.5632; 0.9987 0.2372 0.5527; 0.4951 0.2601 0.5526; 0.6282 0.8791 0.5097; 0.1306 0.6276 0.5091; 0.1306 0.1276 0.4909; 0.6282 0.3791 0.4902; 0.4950 0.7600 0.4474; 0.9986 0.7370 0.4473; 0.4996 0.2371 0.4367; 0.0032 0.2601 0.4367; 0.8699 0.8793 0.3938; 0.3676 0.6276 0.3932; 0.3677 0.1278 0.3750; 0.8701 0.3793 0.3743; 0.0030 0.7599 0.3316; 0.4993 0.7379 0.3315; 0.9988 0.2366 0.3208; 0.4953 0.2610 0.3207; 0.6293 0.8807 0.2781; 0.1319 0.6257 0.2775; 0.1279 0.1284 0.2590; 0.6242 0.3779 0.2585; 0.5040 0.7527 0.2176; 0.0064 0.7465 0.2176; 0.9955 0.2701 0.2036; 0.4919 0.2301 0.2035; 0.9080 0.8537 0.1618; 0.4063 0.6609 0.1616", "Zr": "0.7358 0.0690 0.8165; 0.7503 0.5446 0.7630; 0.7539 0.0358 0.7006; 0.7450 0.5340 0.6470; 0.7448 0.0332 0.5848; 0.7535 0.5330 0.5311; 0.7535 0.0330 0.4689; 0.7447 0.5330 0.4152; 0.7448 0.0337 0.3530; 0.7536 0.5354 0.2993; 0.7500 0.0442 0.2370; 0.7355 0.5686 0.1835", "Hf": "0.2346 0.4391 0.8144; 0.2516 0.9571 0.7633; 0.2544 0.4628 0.7005; 0.2446 0.9638 0.6472; 0.2444 0.4640 0.5846; 0.2539 0.9640 0.5313; 0.2538 0.4639 0.4687; 0.2443 0.9638 0.4154; 0.2444 0.4636 0.3527; 0.2541 0.9625 0.2995; 0.2514 0.4567 0.2367; 0.2343 0.9387 0.1856"}}, "run_times": ["a crystal's r²SCAN+rVV10 relaxation in VASP, with steps from PET-MAD, 2 runs (12 to 24 atoms): 255 to 776 s each on 16 vCPUs (AMD EPYC).", "a search of the faces with the learned potential PET-MAD, 2 runs (72 atoms): 154 to 247 s each on 16 vCPUs (AMD EPYC).", "a film's r²SCAN+rVV10 relaxation in VASP, with steps from PET-MAD, 2 runs (72 atoms): 1,353 to 1,585 s each on 32 vCPUs (AMD EPYC, Intel Xeon).", "relaxations with the learned potential PET-MAD, 3 runs (72 atoms): 48 to 55 s each on 8 vCPUs (AMD EPYC).", "a film's single points in VASP, in r²SCAN+rVV10, r²SCAN, PBEsol and the LDA, with Bader's charges by critic2 (72 atoms): 1,458 s on 32 vCPUs (Intel Xeon).", "a film's one-shot HSE06 single point in VASP, after one in r²SCAN+rVV10 (72 atoms): 1,592 s on 16 vCPUs (AMD EPYC).", "a crystal's single points in VASP, in r²SCAN+rVV10, r²SCAN, PBEsol and the LDA, with Bader's charges by critic2 (24 atoms): 262 s on 8 vCPUs (Intel Xeon).", "a crystal's one-shot HSE06 single point in VASP, after one in r²SCAN+rVV10, 2 runs (24 atoms): 183 to 281 s each on 16 vCPUs (AMD EPYC, Intel Xeon).", "a crystal's single points in VASP, in r²SCAN+rVV10, r²SCAN, PBEsol and the LDA, with Bader's charges by critic2, 2 runs (12 to 24 atoms): 322 to 505 s each on 16 vCPUs (AMD EPYC).", "a crystal's one-shot HSE06 single point in VASP, after one in r²SCAN+rVV10 (12 atoms): 210 s on 8 vCPUs (AMD EPYC)."]}